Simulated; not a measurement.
{"property": "capture of carriers at a defect's level", "host": "β-Si₃N₄", "formula": "Si3N4", "space_group": "P6_3/m", "defect": "an interstitial Pt", "symbol": "Pt_i", "level": "(-1/-2)", "series": ["Capture at the levels of Pt_i in β-Si₃N₄", "Capture at the (-1/-2) level of Pt_i in β-Si₃N₄, alone and with a neighbouring defect", "Capture at the (-1/-2) level of interstitials in β-Si₃N₄", "Capture at the (-1/-2) level of interstitial Pt, in several hosts"], "method": "Every value is calculated by DFT, and not measured, in our plane-wave PAW DFT code. Each is under its method's name: the screened hybrid HSE06; DD-r²SCAN, which is r²SCAN with a share of 1/ε∞ = 0.248 of unscreened exact exchange; the middle-range hybrid HISS; or plain r²SCAN, whose gap is too narrow. The cell has 168 sites, on r²SCAN's lattice, with one mean-value k-point and smooth cutoffs centred on 480 eV (HSE06 and HISS) and 570 eV (DD-r²SCAN and r²SCAN). Each charge's start came from a search of many sites, shapes and spins in r²SCAN and HSE06. HSE06 relaxed those starts. To find two states that a downhill path joins, one charge's structure is then given the other charge and relaxed. Each method relaxed both states at those spins, and followed each along the line through the minima, with closed shells kept unpolarised. Lower electronic states were searched for at both minima's structures, and not at the other points. The points take a looser SCF tolerance than the default, which moved a test's energy by under 0.2 meV. Where the carrier leaves its orbital on the defect, the difference of the two curves is extended as a straight line. Levels have Kumagai and Oba's correction (Phys. Rev. B 89, 195205), and count from that method's own band edges. The ions beyond the cell are added, as a second vibration that a point charge displaces, to the relaxation energies, Huang–Rhys factors, light, barriers and cross-sections. Cross-sections follow Alkauskas, Yan and Van de Walle (Phys. Rev. B 90, 075202), on each method's anharmonic curves. All take HSE06's electron–phonon coupling with the bands within 26 meV of the edge, uncorrected for the cell's charge, and a point charge's Sommerfeld factor at HSE06's harmonic mean mass. That analysis is by our own code. There is no spin–orbit coupling, dispersion term, vibrational entropy or narrowing of the gap by vibrations.", "lab_check": {"result": "This kind missed most of the marks that were set before it was compared with measurements. Only its levels passed. The figures are HSE06's, mostly for Si, Ge and GaN, and no gate oxide or silicon nitride was checked.", "levels": "Passed in HSE06 and DD-r²SCAN, and missed in the other two. 55 of 57 were found, and missed by 0.13 eV on average (10% of the gap), and by up to 0.67. DD-r²SCAN's missed by 0.13, HISS's by 0.18 and r²SCAN's by 0.28. Differences within a host missed by 0.14 eV, which is 90% of their mean size, though those over 0.2 eV had the right sign in 93% of pairs. The only three in oxides (Ga₂O₃ and ZnO) were all about 0.4 eV too shallow (34 to 71% of their depth). HSE06's gaps of GaN and AlN are 8% too narrow, and the other hybrids' 5 to 16% too wide. Oxides' gaps may be further off.", "relaxation_energies": "Missed. 20 were too large by 0.17 eV on average (53% of the measured mean), as an offset and not a factor, and the other hybrids' were larger still. In GaN about 0.07 eV of that comes from how the measured ones are defined. Changes within a host were good to 28%, and those over 0.1 eV had the right sign in 96% of pairs. Ten phonon energies were 37% too low, largely as they leave out the ions beyond the cell.", "light": "Missed. All 16 energies were too low, by 0.45 eV on average (17%; DD-r²SCAN's missed by 12% and HISS's by 11%) and by up to 1.3 in ZnO, though changes over 0.2 eV within a host all had the right sign. Ten widths in GaN were within 11% on average, but their order was unreliable.", "cross_sections": "Missed badly. 30 of 44 got a value. The 16 that release under three times their relaxation energy were off by a median factor of 10, and by up to 10⁵. The other 14 were off by a median factor of about 6,000, and by up to 10¹⁰ or more, nearly all too low, as were all 7 at attractive centres.", "barriers": "Missed. The cross-sections' own had a value for only 11, which missed by 0.02 eV on average, or as much as their size. Of the 16 classical barriers on the curves, 8 were under 0.1 eV, and the rest were 0.12 to 2.3 eV. So a high barrier or a small cross-section here doesn't show that the real capture is slow."}, "known_error": "A random sample, of 69 levels of 25 defects, was repeated in HSE06 in a cell about twice as large, at one k-point. In gaps over 2 eV the levels moved by 0.3% of the gap on average, the relaxation energies by 1.5% of their mean and the barriers by 5% of theirs. In narrower gaps those were 1.3%, 7% and 27%, the last mostly in a few cases. Cross-sections typically moved under twofold, but at worst by over 10⁵ (in Ge). By the later, fuller set of those repeats, about one in nine distances between the minima, and one in seven Huang–Rhys factors, moved by 10% or more. Searching 26 crossings in all coordinates changed their barriers by about 20% of their mean, and lowered 5 by over 0.1 eV. In a small cell, VASP's HSE06 repeated 172 sums of the two relaxation energies to 0.3% of their mean in the wider gaps, and to 0.5% in the narrower. In one more it ended in another electronic state, and was 55% higher. A barrier that rests on an extended curve is rough. Searching 47 defects again, with three times the random moves, found a state that was over 0.1 eV lower at 5 of their 154 stable charges (3%), all in oxides.", "definitions": "Q is the mass-weighted distance along the straight line from the higher charge's minimum (x = 0) to the lower's (x = 1). A charge's relaxation energy is its energy at the other's structure above its own minimum. Its phonon energy is from the cell's curvature along Q about that minimum, and its Huang–Rhys factor counts the phonons in its relaxation. A barrier on the curves is the least classical energy at which the two states meet, with the carrier at its band's edge. Tunnelling or a crossing off the line can make a real activation energy far lower, and a repulsive centre's field adds to it. Marcus's is (released − λ)²/4λ, for the mean relaxation energy λ, where the two are within twofold. A capture is inverted if it releases more than the final charge's relaxation energy. Light's energies are vertical ones, between the level and that band's edge. They're given where they lie in the gap and both charges keep the carrier on the defect, and don't show that it glows. A width is at half height, for a Gaussian. It takes one vibration along the line for all those in the cell, and so is narrower than they would give wherever soft and stiff ones both take part. A cross-section is for direct capture by many phonons alone, into one final structure, and is the coefficient over √(3kT/m), with the density-of-states mass. It leaves out capture through excited or hydrogen-like states, other vibrations, Auger capture and light, so a real one can be far larger. The carrier is taken to be in its band, though many oxides trap holes by themselves. A host's atom between the sites, with an empty site beside it, has sometimes just swung aside by about 1 Å, with its bonds whole. A small v is a vacancy.", "notes_with_values_in_HSE06_unless_they_name_another_method": ["Some of these results are doubtful; see the notes after them."], "band_gap_eV": {"HSE06": 5.77, "DD-r²SCAN": 6.95, "HISS": 6.62, "r²SCAN": 4.99}, "level_above_valence_band_eV": {"HSE06": 4.04, "DD-r²SCAN": 4.69, "HISS": 4.77, "r²SCAN": 3.26}, "distance_between_the_minima_u½Å": {"HSE06": 1.44, "DD-r²SCAN": 1.46, "HISS": 1.5, "r²SCAN": 1.4}, "longest_move_of_an_atom_Å": {"HSE06": 0.11, "DD-r²SCAN": 0.11, "HISS": 0.11, "r²SCAN": 0.1}, "part_of_each_relaxation_energy_from_ions_beyond_the_cell_eV": 0.21, "states": [{"charge": -1, "net_spin_μB": 1, "structure_in_HSE06": "One Pt lies between the sites, with 9 N at 2.55 to 2.93 Å and 3 Si at 2.58 Å. Only an atom's twelve nearest neighbours are counted, and others may be as near as the last.", "relaxation_energy_eV": {"HSE06": 0.87, "DD-r²SCAN": 0.91, "HISS": 0.95, "r²SCAN": 0.82}, "phonon_energy_meV": {"HSE06": 51, "DD-r²SCAN": 52, "HISS": 52, "r²SCAN": 51}, "Huang_Rhys_factor": {"HSE06": 15.0, "DD-r²SCAN": 15.0, "HISS": 16.0, "r²SCAN": 14.0}}, {"charge": -2, "net_spin_μB": 0, "structure_in_HSE06": "One Pt lies between the sites, with 3 Si at 2.47 Å and 9 N at 2.65 to 2.97 Å. Only an atom's twelve nearest neighbours are counted, and others may be as near as the last.", "relaxation_energy_eV": {"HSE06": 0.92, "DD-r²SCAN": 0.96, "HISS": 0.99, "r²SCAN": 0.88}, "phonon_energy_meV": {"HSE06": 55, "DD-r²SCAN": 56, "HISS": 55, "r²SCAN": 55}, "Huang_Rhys_factor": {"HSE06": 15.0, "DD-r²SCAN": 15.0, "HISS": 16.0, "r²SCAN": 14.0}}], "electron_capture": {"reaction": "Pt_i(-1) + e⁻ → Pt_i(-2)", "centre": "repulsive", "energy_released_eV": {"HSE06": 1.73, "DD-r²SCAN": 2.26, "HISS": 1.85, "r²SCAN": 1.73}, "Marcus's_barrier_eV": {"HSE06": 0.2, "DD-r²SCAN": 0.47, "HISS": 0.2, "r²SCAN": 0.22}, "emitted_light_eV": {"HSE06": 0.81, "DD-r²SCAN": 1.3, "HISS": 0.86, "r²SCAN": 0.84}, "its_width_at_0_K_eV": {"HSE06": 0.6, "DD-r²SCAN": 0.61, "HISS": 0.61, "r²SCAN": 0.59}, "absorbed_light_that_frees_the_carrier_eV": {"HSE06": 2.6, "DD-r²SCAN": 3.17, "HISS": 2.8, "r²SCAN": 2.55}, "direct_multiphonon_cross_section_at_300_K_cm²": {"HSE06": 5.6e-20, "DD-r²SCAN": 7.8e-22, "HISS": 4.6e-20, "r²SCAN": 4e-20}, "its_range_among_the_hybrids_in_decades": 1.9, "in_HSE06": {"coupling_eV_per_u½Å": 0.014, "coupling_taken_at": "Pt_i(-2)", "Sommerfeld_factor_at_300_K": 0.0019, "coefficient_at_300_K_cm³_per_s": 7.7e-13, "cross_section_cm²": {"150 K": 5.7e-21, "450 K": 2.1e-19}, "its_activation_energy_near_300_K_eV": 0.08}}, "hole_capture": {"reaction": "Pt_i(-2) + h⁺ → Pt_i(-1)", "centre": "attractive", "energy_released_eV": {"HSE06": 4.04, "DD-r²SCAN": 4.69, "HISS": 4.77, "r²SCAN": 3.26}, "barrier_on_the_curves_eV": {"HSE06": "over 2.5", "DD-r²SCAN": "over 2.5", "HISS": "over 2.5"}, "Marcus's_barrier_eV": {"HSE06": "over 2.5", "DD-r²SCAN": "over 2.5", "HISS": "over 2.5", "r²SCAN": 1.69}, "emitted_light_eV": {"HSE06": 3.16, "DD-r²SCAN": 3.78, "HISS": 3.83, "r²SCAN": 2.44}, "its_width_at_0_K_eV": {"HSE06": 0.58, "DD-r²SCAN": 0.59, "HISS": 0.6, "r²SCAN": 0.56}, "absorbed_light_that_frees_the_carrier_eV": {"HSE06": 4.95, "DD-r²SCAN": 5.65, "HISS": 5.76, "r²SCAN": 4.14}, "doubts_on_the_cross_section": "In HSE06 the capture releases over three times its relaxation energy, where one vibration gives far too little, and other routes usually take over. An attractive centre often captures much faster through its hydrogen-like states.", "direct_multiphonon_cross_section_at_300_K_cm²": {"HSE06": "under 1e-24", "DD-r²SCAN": "under 1e-24", "HISS": "under 1e-24", "r²SCAN": "under 1e-24"}, "in_HSE06": {"coupling_eV_per_u½Å": 0.0036, "coupling_taken_at": "Pt_i(-1)", "Sommerfeld_factor_at_300_K": 41.0}}, "agreement_between_methods": {"the_level_lies": {"in the gap's upper half": "HSE06, DD-r²SCAN, HISS and r²SCAN"}, "the_lower_barrier_on_the_curves_is": {"the electron's": "HSE06, DD-r²SCAN, HISS and r²SCAN"}, "the_electron's_capture_is": {"inverted": "HSE06, DD-r²SCAN, HISS and r²SCAN"}, "the_hole's_capture_is": {"inverted": "HSE06, DD-r²SCAN, HISS and r²SCAN"}, "range_of_λ_among_the_hybrids_as_percent_of_its_mean": 8}, "atoms_in_HSE06": {"orbital_that_takes_the_carrier": "By Löwdin's projections at x = 0.5 and one k-point, which can make like atoms differ, it has 48% on Pt1 (mostly s), 6% on N1 (mostly p), 6% on N2 (mostly p) and 6% on N3 (mostly p), and 2% on the half of the atoms that is furthest from the defect.", "bonds_and_near_distances_that_change_most_Å_from_-1_to_-2": ["Si2–Pt1 2.579 → 2.474", "Si3–Pt1 2.579 → 2.474", "N3–Pt1 2.552 → 2.655", "Si1–Pt1 2.578 → 2.475", "N2–Pt1 2.551 → 2.654", "N1–Pt1 2.551 → 2.653"], "columns": "atom | place at x = 0, in Å from the defect's middle | move to x = 1, in Å | moments at x = 0 and 1, in μB | Bader charges likewise", "nearest_atoms": ["Pt1 | 0.00 0.00 0.00 | 0.00 0.00 0.00 | 0.35 0.00 | -0.72 -1.33", "N1 | 1.48 2.08 0.00 | 0.07 0.07 0.00 | 0.07 0.00 | -2.34 -2.36", "N2 | -2.54 0.24 0.00 | -0.10 0.02 0.00 | 0.07 0.00 | -2.34 -2.36", "N3 | 1.06 -2.32 0.00 | 0.03 -0.10 0.00 | 0.07 0.00 | -2.34 -2.36", "Si1 | -0.23 2.57 0.00 | 0.01 -0.10 0.00 | 0.04 0.00 | 3.11 3.08", "Si2 | -2.11 -1.48 0.00 | 0.08 0.06 0.00 | 0.04 0.00 | 3.11 3.08", "Si3 | 2.34 -1.09 0.00 | -0.10 0.04 0.00 | 0.04 0.00 | 3.11 3.08"]}, "curves_in_HSE06": {"columns": "x | Q in u½Å | the cell's energy in eV above its own minimum, of Pt_i(-1) | of Pt_i(-2). Brackets mark a point that the curve leaves out, as one charge's electrons are changing their state there or before it, and a dash one that wasn't obtained.", "points": ["-2.03 | -2.94 | 2.554 | (5.089)", "-1.48 | -2.13 | 1.392 | (3.810)", "-0.96 | -1.39 | 0.597 | 2.547", "-0.46 | -0.67 | 0.138 | 1.475", "0.00 | 0.00 | 0.000 | 0.713", "0.25 | 0.36 | 0.041 | 0.407", "0.50 | 0.72 | 0.165 | 0.183", "0.75 | 1.08 | 0.372 | 0.046", "1.00 | 1.44 | 0.665 | 0.000", "1.43 | 2.07 | 1.378 | 0.146", "1.88 | 2.71 | 2.387 | 0.607", "2.32 | 3.35 | 3.695 | 1.406", "2.79 | 4.02 | 5.370 | 2.606"]}, "host_crystal": {"primitive_cell_Å": ["0.0000 0.0000 -2.9061", "3.8027 -6.5865 0.0000", "-7.6055 0.0000 0.0000"], "supercell_matrix": [[0, 2, 1], [0, 1, -1], [-4, -1, 0]], "nearest_image_Å": 13.2, "means_over_directions_in_r²SCAN": {"optical_permittivity": 4.02, "static_permittivity": 7.75, "mean_longitudinal_optical_phonon_meV": 130}, "masses_of_one_band_and_valley_in_HSE06": {"electron": {"density_of_states": 0.71, "harmonic_mean": 0.47}, "hole": {"density_of_states": 1.0, "harmonic_mean": 0.96}}}, "notes_on_the_results": {"notes_with_values_in_HSE06_unless_they_name_another_method": ["Pt_i(-1) is never the lowest charge (a negative U), by at least 0.09 eV: 0 and -2 are equal at 4.13 eV from the valence band's edge."]}, "run_times": ["HSE06 relaxation and search for lower electronic states in our DFT code, 3 runs (169 atoms): 18 to 26 s each on one H100.", "HSE06 in our DFT code: both charges' relaxations, the points of both curves, and the searches for lower electronic states (169 atoms): 128 s on one H100.", "HSE06 relaxation of the perfect supercell, and band edges in the primitive cell, in our DFT code (168 atoms): 27 s on one H200.", "HSE06 electron–phonon couplings with the band edges in our DFT code (169 atoms): 110 s on one H100.", "DD-r²SCAN in our DFT code: both charges' relaxations, the points of both curves, and the searches for lower electronic states (169 atoms): 180 s on one H100.", "DD-r²SCAN relaxation of the perfect supercell, and band edges in the primitive cell, in our DFT code (168 atoms): 15 s on one H200.", "HISS in our DFT code: both charges' relaxations, the points of both curves, and the searches for lower electronic states (169 atoms): 175 s on one H100.", "HISS relaxation of the perfect supercell, and band edges in the primitive cell, in our DFT code (168 atoms): 37 s on one H200.", "r²SCAN in our DFT code: both charges' relaxations, the points of both curves, and the searches for lower electronic states (169 atoms): 882 s on 32 vCPUs (AMD EPYC 9755).", "r²SCAN relaxation of the perfect supercell, and band edges in the primitive cell, in our DFT code (168 atoms): 10 s on 32 vCPUs (AMD EPYC)."]}